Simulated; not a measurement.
{"formula": "Mo3Ir", "space_group": "Pm-3n", "property": "core-level shift in X-ray photoemission", "of": {"line": "Ir 4f", "reference": "iridium, in space group 225"}, "method": {"name": "r²SCAN without spin–orbit coupling, with a core electron lifted to the Fermi level on one atom in a supercell of 32 atoms, and the valence electrons relaxed (ΔSCF). Our own script subtracts the reference crystal's result", "program": "VASP 6.6.1", "known_error": "In our tests on 43 lines of metals it missed the measured shifts by 0.3 eV on average, and Pd's and Pt's in intermetallics were about 0.6 too high."}, "notes": ["A positive shift is a higher binding energy than the reference's. The initial-state part is from the level's depth in the ground state, and the screening part is positive where the hole is screened less well than in the reference. Satellites, vibrations and surfaces are left out.", "The level's depth is from the crystal's own cell, and the screening part from two runs of the supercell with the same settings, with the hole and without. There the hole's atom is a species of its own, and the others may have softer PAW files.", "The reference was calculated at its measured structure."], "values": {"binding_energy_from_the_fermi_level_eV": 60.49, "binding_energy_shift_eV": -0.31, "initial_state_part_eV": -0.29, "screening_part_eV": -0.02, "counted_from": "the Fermi level", "reference_counted_from": "the Fermi level"}, "structure": {"cell": {"a": 4.967}, "sites": [["Mo", "6c", 0.25, 0, 0.5], ["Ir", "2a", 0, 0, 0]], "relaxed_in": "r²SCAN", "starting_structure": "a calculated one from the Materials Project"}, "ground_state": {"method": "r²SCAN", "program": "our DFT code", "energy_above_hull_meV_per_atom": 75, "magnetic_order": "none"}, "run_times": {"this_property": ["VASP, r²SCAN ground state with its core levels, 2 runs: 13 s (1 atom, 24×24×24 k-mesh) and 38 s (8 atoms, 686 k-points) on 16 vCPUs.", "VASP, r²SCAN ΔSCF core-level binding energy from a ground state and a core-hole run, 2 runs (4×4×4 k-mesh): 4.0 min (27 atoms) and 5.0 min (32 atoms) on 16 vCPUs (Intel Xeon).", "Together these used 2.6 vCPU-hours.", "Its runs, timed or not, include those on its reference."]}}